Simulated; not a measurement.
{"formula": "Ba3Rh2O7", "space_group": "I4/mmm", "property": "Bader charges", "method": {"name": "r²SCAN, with Bader's analysis of the density", "program": "our DFT code", "known_error": "In our tests on over 100 crystals, our DFT code's and VASP's mean charges of an element differed by 0.01 e in the median, and by about 0.3 e at most, in perchlorates, where our DFT code's match a calculation with all the electrons."}, "notes": ["Sites are numbered by element in the order of the structure's list, and are given only where an element's atoms differ by 0.05 e or more.", "A Bader charge is not an oxidation state: in a salt it's usually smaller, and in an alloy it also counts how the atoms share the space.", "Our own script averages the atoms' charges, and gives any maximum of the density on a bond between two like atoms of a non-metal or metalloid to those atoms.", "Electrons between the atoms, as in an electride, count as an atom's unless the density has a maximum there.", "The remaining notes are on the crystal's structure and ground state.", "Without a U, r²SCAN can turn an insulating oxide or halide with moments into a metal.", "r²SCAN can give a metal moments that are too large, or that the real one lacks, and can choose the wrong order."], "caution": "The crystal's structure or ground state is in some doubt; see the notes after the results.", "values": {"mean_charges_e": {"Ba": 1.57, "Rh": 1.59, "O": -1.13}, "charges_of_unlike_sites_e": {"O1": -1.14, "O2": -1.21, "O3": -1.08}, "mean_basin_volumes_Å3": {"Ba": 21.9, "Rh": 10.6, "O": 12.1}}, "structure": {"cell": {"a": 4.005, "c": 21.423}, "sites": [["Ba", "2a", 0, 0, 0], ["Ba", "4e", 0, 0, 0.1836], ["Rh", "4e", 0, 0, 0.4036], ["O", "2b", 0, 0, 0.5], ["O", "4e", 0, 0, 0.3098], ["O", "8g", 0, 0.5, 0.0959]], "relaxed_in": "r²SCAN", "starting_structure": "a calculated one from the Alexandria database"}, "ground_state": {"method": "r²SCAN", "program": "our DFT code", "energy_above_hull_meV_per_atom": 50, "magnetic_order": "antiferromagnetic", "kind_of_order_is_decided_in_this_method": false}, "notes_on_the_results": {"notes": ["The remaining notes are on the crystal's structure and ground state.", "The magnetic order is undecided, since the lowest states are too close to rank with confidence.", "The ground state leaves out spin–orbit coupling, which is strong on Rh, and can change or remove the moments, and with them the order and any gap."]}, "run_times": {"this_property": ["Our DFT code, r²SCAN single point with Bader charges (12 atoms, 576 k-points, spin-polarised): 40 s on 16 vCPUs (AMD EPYC)."]}}